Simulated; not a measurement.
{"formula": "BaAs2O6", "space_group": "C2/c", "property": "relaxed structure and formation energy", "method": {"name": "r²SCAN", "program": "dft", "known_error": "On oxides and halides in our tests, it missed measured formation enthalpies by 0.07 eV per atom and volumes by 1% on average. Its competing phases and elements may have used any of our builds. Put on one zero, their energies agreed within 0.13 meV per atom in nine of ten, but about one magnetic run in fifty ended in another state."}, "notes": ["A learned potential took the relaxation's first steps, and DFT finished it. No distortion of lower symmetry was looked for, except any that an order of spins or orbitals brings, so the crystal may be unstable against one.", "The hull is built from a list of measured and predicted phases of these elements, in the same method. Most of those were relaxed by a learned potential and then loosely by DFT, which in a few left the potential's cell as it was.", "A label such as As1 counts that element's sites, in the structure's order.", "The formation energy is relative to bcc Ba, black As (not its usual form) and O₂ molecules.", "A real form can lie above another if it is made at high pressure or temperature. DFT can also misrank two forms, as r²SCAN puts rutile above anatase, and hcp Co above bcc.", "The gap in r²SCAN is typically 20 to 30% too narrow, by our tests."], "values": {"formation_energy_eV_per_atom": -1.905, "energy_above_hull_meV_per_atom": 10, "cohesive_energy_eV_per_atom": 4.66, "band_gap_eV": 3.85, "gap_is_direct": true, "least_direct_gap_eV": 3.85, "density_g_per_cm3": 4.96, "volume_Å3_per_atom": 14.26, "magnetic_order": "none", "dimensions_of_bonding": 3, "is_polar": false, "nearest_neighbours_Å": {"As–O": 1.65, "Ba–O": 2.7}, "neighbours": {"Ba": "8 O at 2.70 to 2.85 Å [2 more O at 3.45 Å]", "As1": "6 O (2 at 1.82, 2 at 1.84 and 2 at 1.89 Å) [AsO₆ octahedron, angles 80 to 101°]", "As2": "4 O (2 at 1.65 and 2 at 1.77 Å)", "O1": "1 As at 1.65 Å and 2 Ba at 2.70 and 2.81 Å", "O2": "2 As at 1.82 and 1.84 Å (99° apart) and 1 Ba at 2.85 Å", "O3": "2 As at 1.77 and 1.89 Å (97° apart) and 1 Ba at 2.83 Å"}, "lowest_mixture_of_other_formulas": [{"formula": "Ba2As2O7", "space_group": "P-1", "share_of_atoms": 0.611, "formation_energy_eV_per_atom": -2.28, "structure_is_from": "the Materials Project"}, {"formula": "As2O5", "space_group": "P2_12_12_1", "share_of_atoms": 0.389, "formation_energy_eV_per_atom": -1.209, "structure_is_from": "the Materials Project"}], "energy_above_that_mixture_meV_per_atom": -41}, "structure": {"cell": {"a": 7.358, "b": 17.848, "c": 4.991, "beta": 128.47}, "sites": [["Ba", "4e", 0, 0.1442, 0.25], ["As", "4e", 0, 0.5344, 0.25], ["As", "4e", 0, 0.6878, 0.25], ["O", "8f", 0.1443, 0.2678, 0.6459], ["O", "8f", 0.1776, 0.4695, 0.6059], ["O", "8f", 0.1834, 0.3844, 0.0374]], "relaxed_in": "r²SCAN", "before_relaxation": {"source": "a calculated one from the Materials Project", "space_group": "C2/c", "cell": {"a": 7.384, "b": 17.851, "c": 5, "beta": 128.56}, "sites": [["Ba", "4e", 0, 0.1431, 0.25], ["As", "4e", 0, 0.5345, 0.25], ["As", "4e", 0, 0.6884, 0.25], ["O", "8f", 0.1465, 0.2672, 0.6479], ["O", "8f", 0.1776, 0.4697, 0.6071], ["O", "8f", 0.1826, 0.3844, 0.0377]]}}, "notes_on_the_results": {"notes": ["Through its 8 O, Ba shares edges with 2 Ba, and corners with 12 As. Through its 6 O, As1 shares edges with 3 As, and corners with 6 Ba. Through its 4 O, As2 shares an edge with 1 As, and corners with 6 Ba.", "The crystal lies 10 meV per atom above another structure of this formula, one built by analogy with a form of SrAs₂O₆, in space group P6_3/mcm. That structure has a formation energy of −1.915 eV per atom and 13.5 Å³ per atom, and is listed with 18 atoms in its primitive cell. On its own mesh of k-points, that structure's gap is 4.3 eV in r²SCAN.", "The relaxed crystal is itself among the listed phases, one from the Materials Project, and the Materials Project or the COD lists a sample in its space group.", "No moments survive from a start with parallel spins.", "The band gap is direct, at Γ."]}, "run_times": {"relaxation_and_ground_state": ["r²SCAN single point (18 atoms, 36 k-points, spin-polarised): 19 s on 4 vCPUs (Intel Xeon).", "r²SCAN single point (18 atoms, 180 k-points): 16 s on 16 vCPUs (Intel Xeon).", "r²SCAN relaxation (18 atoms, 36 k-points, 6 steps): 8 s on 16 vCPUs (Intel Xeon).", "r²SCAN single point with band energies (18 atoms, 36 k-points, bands at 102 k-points): 15 s on 16 vCPUs (Intel Xeon).", "r²SCAN single point with band energies (18 atoms, 36 k-points, bands at 5 k-points): 8 s on 4 vCPUs (Intel Xeon).", "Together these used 12 vCPU-minutes."]}}